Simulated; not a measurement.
{"formula": "K4CrO4(NO3)2", "space_group": "P2_1/c", "property": "relaxed structure and formation energy", "method": {"name": "r²SCAN", "program": "dft", "known_error": "On oxides and halides in our tests, it missed measured formation enthalpies by 0.07 eV per atom and volumes by 1% on average. Its competing phases and elements may have used any of our builds. Put on one zero, their energies agreed within 0.13 meV per atom in nine of ten, but about one magnetic run in fifty ended in another state."}, "notes": ["The hull is built from a list of measured and predicted phases of these elements, in the same method. Most of those were relaxed by a learned potential and then loosely by DFT, which in a few left the potential's cell as it was.", "In our tests the cohesive energies of 22 transition metals missed by 0.4 eV per atom on average, and a compound carries its elements' errors in proportion.", "A label such as K1 counts that element's sites, in the structure's order.", "The formation energy is relative to bcc K, antiferromagnetic bcc Cr, N₂ molecules and O₂ molecules.", "Our list of phases has no other structure of this formula, so none was compared.", "In a chromate or an alkali metal's vanadate, the gap in r²SCAN can be too wide, as four were by 15 to 23% in our tests."], "structure": {"cell": {"a": 10.083, "b": 11.1, "c": 9.745, "beta": 106.08}, "sites": [["K", "4e", 0.0781, 0.1273, 0.1076], ["K", "4e", 0.0957, 0.6264, 0.1126], ["K", "4e", 0.358, 0.1227, 0.5344], ["K", "4e", 0.3623, 0.6164, 0.5318], ["Cr", "4e", 0.2052, 0.6158, 0.8089], ["N", "4e", 0.1488, 0.1285, 0.7969], ["N", "4e", 0.4946, 0.1427, 0.2292], ["O", "4e", 0.1407, 0.6172, 0.6347], ["O", "4e", 0.1406, 0.501, 0.8755], ["O", "4e", 0.1434, 0.2265, 0.8588], ["O", "4e", 0.1488, 0.1279, 0.6681], ["O", "4e", 0.1526, 0.0311, 0.8625], ["O", "4e", 0.1631, 0.7415, 0.875], ["O", "4e", 0.373, 0.6009, 0.846], ["O", "4e", 0.3927, 0.5881, 0.2304], ["O", "4e", 0.4191, 0.1278, 0.1034], ["O", "4e", 0.4561, 0.2129, 0.3109]], "relaxed_in": "r²SCAN", "before_relaxation": {"source": "a measured one from the Crystallography Open Database", "space_group": "P2_1/c", "cell": {"a": 10.143, "b": 11.149, "c": 9.837, "beta": 106.31}, "sites": [["K", "4e", 0.084, 0.1272, 0.1081], ["K", "4e", 0.095, 0.6257, 0.1129], ["K", "4e", 0.3592, 0.1228, 0.5336], ["K", "4e", 0.3634, 0.621, 0.5345], ["Cr", "4e", 0.2041, 0.6176, 0.8093], ["N", "4e", 0.1539, 0.128, 0.798], ["N", "4e", 0.493, 0.1378, 0.2321], ["O", "4e", 0.1407, 0.6179, 0.6358], ["O", "4e", 0.1422, 0.5018, 0.8759], ["O", "4e", 0.1471, 0.2255, 0.8586], ["O", "4e", 0.1516, 0.1275, 0.6693], ["O", "4e", 0.1561, 0.0312, 0.862], ["O", "4e", 0.1591, 0.7421, 0.8738], ["O", "4e", 0.3717, 0.6059, 0.8475], ["O", "4e", 0.3974, 0.5874, 0.2275], ["O", "4e", 0.4216, 0.1246, 0.1065], ["O", "4e", 0.4514, 0.2099, 0.3054]]}}, "values": {"formation_energy_eV_per_atom": -1.509, "energy_above_hull_meV_per_atom": 0, "cohesive_energy_eV_per_atom": 4.15, "band_gap_eV": 3.4, "gap_is_direct": false, "least_direct_gap_eV": 3.41, "density_g_per_cm3": 2.51, "volume_Å3_per_atom": 15.41, "magnetic_order": "none", "dimensions_of_bonding": 3, "is_polar": false, "nearest_neighbours_Å": {"N–O": 1.25, "Cr–O": 1.64, "K–O": 2.65}, "neighbours": {"K1": "10 O (9 at 2.75 to 2.99 and 1 at 3.45 Å) and 1 Cr at 3.37 Å [1 more O at 3.89 Å]", "K2": "10 O at 2.80 to 3.13 Å", "K3": "9 O at 2.65 to 3.18 Å", "K4": "8 O at 2.68 to 3.05 Å [2 more O at 3.64 to 3.67 Å]", "Cr": "4 O at 1.64 Å [CrO₄ tetrahedron]", "N1 and N2": "3 O at 1.25 to 1.26 Å", "O1, O2 and O6": "1 Cr at 1.64 Å and 4 K at 2.68 to 2.89 Å", "O3, O4 and O5": "1 N at 1.25 to 1.26 Å and 4 K at 2.77 to 3.13 Å", "O7": "1 Cr at 1.64 Å and 3 K (1 at 2.65, 1 at 3.04 and 1 at 3.11 Å)", "O8": "1 N at 1.25 Å and 3 K (1 at 2.93, 1 at 2.98 and 1 at 3.05 Å)", "O9": "1 N at 1.26 Å and 4 K (3 at 2.82 to 2.88 and 1 at 3.45 Å)", "O10": "1 N at 1.25 Å and 3 K (1 at 2.78, 1 at 2.81 and 1 at 3.18 Å)"}, "shortest_distances_of_other_pairs_Å": {"K–N": 3.25, "K–K": 3.61}, "lowest_mixture_of_other_formulas": [{"formula": "KNO3", "space_group": "Pnma", "share_of_atoms": 0.588, "formation_energy_eV_per_atom": -1.059, "structure_is_from": "the Materials Project"}, {"formula": "K2CrO4", "space_group": "Pnma", "share_of_atoms": 0.412, "formation_energy_eV_per_atom": -2.149, "structure_is_from": "the Materials Project"}], "energy_above_that_mixture_meV_per_atom": -2}, "measured": ["Measured at an unlisted temperature: a = 10.143 Å, b = 11.149 Å, c = 9.837 Å and β = 106.31° (Kolitsch, Acta Crystallographica E, 2002; COD 2201246). The relaxed volume is 1.8% smaller. In the measured cell, the relaxed fractional coordinates put every atom within 0.07 Å of its measured place.", "Measured: volume 15.70 Å³/atom (293 K, diffraction)."], "notes_on_the_results": {"notes": ["DFT reaches this structure both by itself and after a learned potential has taken the relaxation's first steps. No distortion of lower symmetry was looked for, except any that an order of spins or orbitals brings, so the crystal may be unstable against one.", "The relaxed crystal is itself among the listed phases, one from the Materials Project, and the Materials Project or the COD lists a sample in its space group.", "No moments survive from a start with parallel spins.", "The band gap is indirect, from Γ to a point near k = (0.17, 0, 0.39). The least direct gap lies at Γ. Here k is in the reciprocal axes of the conventional cell."]}, "run_times": {"relaxation_and_ground_state": ["The learned potential PET-OMat, first guess at the structure, which DFT may not use (68 atoms): 20 s on 4 vCPUs (AMD EPYC).", "r²SCAN single point, 2 runs (68 atoms, 8 k-points, spin-polarised): 2.5 min each on 4 vCPUs (Intel Xeon).", "r²SCAN single point (68 atoms, 40 k-points): 39 s on 16 vCPUs (AMD EPYC).", "r²SCAN relaxation (68 atoms, 8 k-points, 6 steps): 27 s on 16 vCPUs (AMD EPYC).", "r²SCAN relaxation (68 atoms, 6 k-points, 6 steps): 96 s on 4 vCPUs (Intel Xeon).", "r²SCAN single point with band energies (68 atoms, 8 k-points, bands at 40 k-points): 4 s on one H100 GPU.", "r²SCAN single point with band energies (68 atoms, 8 k-points, bands at 23 k-points): 2.2 min on 4 vCPUs (AMD EPYC).", "Together these used 54 vCPU-minutes and 4 s of an H100."]}}